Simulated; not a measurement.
{"formula": "Ag15In4Ga", "space_group": "P4/mmm", "property": "relaxed structure and formation energy", "method": {"name": "r²SCAN", "program": "dft", "known_error": "On alloys and other crystals with few anions or none in our tests, it missed measured formation enthalpies by 0.05 eV per atom and volumes by 1.5% on average. Its competing phases and elements may have used any of our builds. Put on one zero, their energies agreed within 0.13 meV per atom in nine of ten, but about one magnetic run in fifty ended in another state."}, "notes": ["A learned potential took the relaxation's first steps, and DFT finished it. No distortion of lower symmetry was looked for, except any that an order of spins or orbitals brings, so the crystal may be unstable against one.", "The hull is built from a list of measured and predicted phases of these elements, in the same method. Most of those were relaxed by a learned potential and then loosely by DFT, which in a few left the potential's cell as it was.", "In our tests the cohesive energies of 22 transition metals missed by 0.4 eV per atom on average, and a compound carries its elements' errors in proportion.", "The states at the Fermi level are averaged over about 0.1 eV.", "A label such as Ag1 counts that element's sites, in the structure's order.", "The formation energy is relative to fcc Ag, tetragonal In and α-Ga.", "Our list of phases has no other structure of this formula, so none was compared."], "values": {"formation_energy_eV_per_atom": -0.028, "energy_above_hull_meV_per_atom": 19, "cohesive_energy_eV_per_atom": 2.8, "band_gap_eV": 0.0, "states_at_fermi_level_per_eV_per_atom": 0.27, "unenhanced_sommerfeld_coefficient_mJ_per_K2_per_mol_of_atoms": 0.63, "density_g_per_cm3": 9.86, "volume_Å3_per_atom": 18.08, "magnetic_order": "none", "dimensions_of_bonding": 3, "is_polar": false, "nearest_neighbours_Å": {"Ag–Ag": 2.86, "Ag–Ga": 2.86, "Ag–In": 2.96}, "neighbours": {"Ag1": "8 Ag at 2.86 Å and 4 Ga at 2.96 Å [cuboctahedron]", "Ag2, Ag3, Ag4 and Ag6": "8 Ag at 2.95 to 2.97 Å and 4 In at 2.96 Å [cuboctahedron]", "Ag5": "8 Ag (2 at 2.86, 2 at 2.95 and 4 at 2.96 Å), 2 Ga at 2.86 Å and 2 In at 2.96 Å [cuboctahedron]", "In1 and In2": "12 Ag at 2.96 Å [cuboctahedron]", "Ga": "12 Ag (8 at 2.86 and 4 at 2.96 Å) [cuboctahedron]"}, "lowest_mixture_of_other_formulas": [{"formula": "Ag3In", "space_group": "Pmmn", "share_of_atoms": 0.8, "formation_energy_eV_per_atom": -0.054, "structure_is_by_analogy": true}, {"formula": "Ag3Ga", "space_group": "R3", "share_of_atoms": 0.2, "formation_energy_eV_per_atom": -0.014, "structure_is_by_analogy": true}], "energy_above_that_mixture_meV_per_atom": 19}, "structure": {"cell": {"a": 4.179, "c": 20.701}, "sites": [["Ag", "1a", 0, 0, 0], ["Ag", "2e", 0, 0.5, 0.5], ["Ag", "2g", 0, 0, 0.1953], ["Ag", "2g", 0, 0, 0.3986], ["Ag", "4i", 0, 0.5, 0.0944], ["Ag", "4i", 0, 0.5, 0.297], ["In", "2h", 0.5, 0.5, 0.1957], ["In", "2h", 0.5, 0.5, 0.3985], ["Ga", "1c", 0.5, 0.5, 0]], "relaxed_in": "r²SCAN", "before_relaxation": {"source": "a calculated one from the Alexandria database", "space_group": "P4/mmm", "cell": {"a": 4.19, "c": 21.258}, "sites": [["Ag", "1a", 0, 0, 0], ["Ag", "2e", 0, 0.5, 0.5], ["Ag", "2g", 0, 0, 0.1957], ["Ag", "2g", 0, 0, 0.399], ["Ag", "4i", 0, 0.5, 0.095], ["Ag", "4i", 0, 0.5, 0.2975], ["In", "2h", 0.5, 0.5, 0.1967], ["In", "2h", 0.5, 0.5, 0.3985], ["Ga", "1c", 0.5, 0.5, 0]]}}, "notes_on_the_results": {"notes": ["The relaxed crystal is itself among the listed phases, one from Alexandria.", "No lower state came from starting with parallel spins."]}, "run_times": {"relaxation_and_ground_state": ["The learned potential PET-MAD, first guess at the structure, which DFT may not use (20 atoms): 11 s on 4 vCPUs (Intel Xeon).", "r²SCAN single point, 2 runs (20 atoms): 21 s (98 k-points, light settings) and 30 s (32 k-points, spin-polarised) on 4 vCPUs (Intel Xeon).", "r²SCAN single point, 3 runs (20 atoms): from 15 s (98 k-points, spin-polarised, light settings) to 28 s (576 k-points) on 16 vCPUs (Intel Xeon), summing to 60 s.", "r²SCAN relaxation (20 atoms, 100 k-points, 5 steps): 20 s on 16 vCPUs (Intel Xeon).", "r²SCAN single point with band energies (20 atoms, 128 k-points, bands at 77 k-points): 50 s on 16 vCPUs (Intel Xeon).", "Together these used 39 vCPU-minutes."]}}